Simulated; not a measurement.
{"formula": "V5Mo2Al", "space_group": "I4/mmm", "property": "orbital make-up of the electronic states", "method": {"name": "r²SCAN, with Löwdin's projections of the states", "program": "our DFT code", "known_error": "In our tests on 61 crystals, our DFT code and VASP agreed within 0.05 eV on a centre and 1 point on a share nine times in ten, but another choice of orbitals often changes a share by 10 to 60% of itself, and typically moves a centre by 0.1 eV, or by 0.3 for an early metal's d and 0.7 for a metal's p."}, "notes": ["Our DFT code projects the states on free atoms' orbitals, made orthogonal by Löwdin's method, and our own script averages over energy, so counts and shares are approximate.", "A shell's centre is the mean energy of the middle 80% of its filled states, over all its element's atoms, and its marks are the means around their 10% and 90% points. Its count includes its share of the bonds, so a formally empty shell has one too.", "Energies are from the Fermi level, and states are counted down to −17 eV. A shell may have gaps between its marks, so its centre is a mean and needn't be a level. Weight in a distant band can pull a mark far out, and the centre too.", "Densities of states are of both spins, and are converged to about 5%, except beside narrow peaks and in dips. Those at the Fermi level are averaged over about 0.1 eV, so beside a steep edge they take in its tail.", "The rest of the states lies in shells that aren't named, such as most elements' outer s, or in no orbital, as between the atoms. Most metals' empty p shells aren't projected on, so their neighbours' counts and shares take in part of that weight."], "structure": {"cell": {"a": 6.051, "c": 6.108}, "sites": [["V", "2a", 0, 0, 0], ["V", "8f", 0.25, 0.25, 0.25], ["Mo", "4c", 0, 0.5, 0], ["Al", "2b", 0, 0, 0.5]], "relaxed_in": "r²SCAN", "starting_structure": "a calculated one from the Alexandria database"}, "values": {"filled_shells": {"V 3d": {"electrons_per_atom": 3.9, "centre_eV": -1.49, "lower_mark_eV": -3.4, "upper_mark_eV": -0.3}, "Mo 4d": {"electrons_per_atom": 5.4, "centre_eV": -2.21, "lower_mark_eV": -3.8, "upper_mark_eV": -0.7}, "Al 3p": {"electrons_per_atom": 2.7, "centre_eV": -2.7, "lower_mark_eV": -4.7, "upper_mark_eV": -0.6}}, "states_at_the_fermi_level_per_eV_per_atom": 0.67, "mean_states_per_eV_per_atom_in_ranges_from_the_fermi_level": {"−1.5 to 0 eV": 1.32, "−0.3 to 0 eV": 0.94, "0 to 0.3 eV": 0.52, "0 to 1.5 eV": 0.76}, "shares_at_the_fermi_level_percent": {"V 3d": 70, "Mo 4d": 15, "Al 3p": 1, "the rest": 14}, "states_at_the_fermi_level_per_eV_per_atom_of_its_element": {"V 3d": 0.76, "Mo 4d": 0.41, "Al 3p": 0.047}}, "ground_state": {"method": "r²SCAN", "program": "our DFT code", "energy_above_hull_meV_per_atom": 40, "magnetic_order": "none"}, "notes_on_the_results": {"notes": ["Within 1.5 eV of the Fermi level the density of states, per eV and atom and averaged over about 0.1 eV, is highest (1.76) at −0.60 eV. It stays above half of that from −2.12 to −0.12 eV, which reaches beyond those 1.5 eV. Within 1.5 eV of the Fermi level it is lowest (0.43) at +0.35 eV."]}, "run_times": {"this_property": ["Our DFT code, r²SCAN single point with density of states (8 atoms, 8×8×8 k-mesh, 15×15×15 k-mesh for the density of states): 15 s on 16 vCPUs (AMD EPYC)."]}}